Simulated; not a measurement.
{"formula": "Ca4AsS2Br", "space_group": "I4/mmm", "property": "effective masses", "method": {"name": "r²SCAN+rVV10 without spin–orbit coupling or phonons, as the bare bands' conductivity masses, averaged over each edge's carriers at 300 K", "program": "The DFT code and BoltzTraP2 26.3.1", "known_error": "In our tests against HSE06 with spin–orbit coupling, r²SCAN's mean masses were 8% off for the electrons of 12 semiconductors and 13% off for the holes of nine, which were mostly too light."}, "notes": ["A carrier's mass is the harmonic mean over directions.", "The distance to the next band is the least at one k-point, among the states within 0.1 eV of the edge.", "Spin–orbit coupling splits a degenerate valence top, and can make the holes' density-of-states mass lighter.", "Coordinates of k are in the reciprocal axes of the conventional cell.", "The remaining notes are on the crystal's structure and ground state.", "The gap in r²SCAN+rVV10 is typically 20 to 30% too narrow, by our tests."], "values": {"electron_mass_mₑ": 0.4, "electron_masses_by_direction_mₑ": {"in the ab plane": 0.32, "along c": 0.76}, "electron_density_of_states_mass_mₑ": 0.58, "effective_density_of_conduction_states_at_300_K_per_cm3": 1.1e+19, "conduction_bottom_at": "Γ", "distance_to_the_next_conduction_band_eV": 0.0, "hole_mass_mₑ": 0.71, "hole_masses_by_direction_mₑ": {"in the ab plane": 0.59, "along c": 1.1}, "hole_density_of_states_mass_mₑ": 1.1, "effective_density_of_valence_states_at_300_K_per_cm3": 3.1e+19, "valence_top_at": "zone-boundary point k = (0, 0, 1)", "distance_to_the_next_valence_band_eV": 0.0}, "structure": {"cell": {"a": 5.808, "c": 11.759}, "sites": [["Ca", "4c", 0, 0.5, 0], ["Ca", "4e", 0, 0, 0.2375], ["As", "2a", 0, 0, 0], ["S", "4d", 0, 0.5, 0.25], ["Br", "2b", 0, 0, 0.5]], "relaxed_in": "r²SCAN+rVV10", "starting_structure": "a calculated one from the Alexandria database"}, "ground_state": {"method": "r²SCAN+rVV10", "program": "dft", "energy_above_hull_meV_per_atom": 42, "magnetic_order": "none"}, "notes_on_the_results": {"notes": ["Two bands meet at the valence top, to within 5 meV."]}, "run_times": {"this_property": ["r²SCAN+rVV10 single point with band energies (8 atoms, 75 k-points, bands at 30 k-points): 7 s on 4 vCPUs (Intel Xeon).", "r²SCAN+rVV10 single point with band energies, 5 runs (8 atoms, 75 k-points): from 7 s (bands at 191 k-points) to 14 s (bands at 173 k-points) on 16 vCPUs (Intel Xeon), summing to 47 s.", "BoltzTraP2, band interpolation and Boltzmann transport (8 atoms, 6 bands, 473 irreducible k-points): 11 s on 4 vCPUs (Intel Xeon).", "Together these used 14 vCPU-minutes."]}}